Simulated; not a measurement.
{"material": "amorphous Ge₃₂Sb₃₂Se₃₆", "family": "infrared chalcogenide glasses", "design": {"base": "Ge", "second": "Se", "second_percent": 36, "third": "Sb", "third_percent": 32, "fourth": null, "fourth_percent": 0}, "nominal_atomic_percent": {"Ge": 32.0, "Sb": 32.0, "Se": 36.0}, "method": "One cell of this glass, which learned potentials quenched from the melt and DFT then relaxed. One cell's values scatter about the glass's. The melts were cooled under a load, which was chosen to bring six trial glasses near their measured densities. So fast a quench leaves more disorder than a real glass has, and the composition may really crystallise or unmix. VASP then calculated the cells in r²SCAN+rVV10 at one k-point, without spin. A learned potential proposes how the ions follow a strain or a field, and directions in which it slides are pinned. That can leave one cell's modulus a fifth too high. The moduli are Voigt's averages, an upper bound. Neighbours are counted within 0.4 Å of the sum of their covalent radii but not across four-membered rings, and their means are over the atoms. The mean bond length averages each kind of bond's median. The formation energy is from the elements' crystals and molecules, with no correction. The electrons' responses are plain r²SCAN's. The spectrum is of independent electrons on a finer mesh, with the empty bands raised by HSE06's shift. Tauc's line is fitted where α is 100,000 to 400,000 per cm. The index is at 1550 nm, from that spectrum alone. The index leaves out the defects' absorption, below the Tauc gap or under 0.25 eV in r²SCAN. A nearly gapless cell's index can be a fifth from the others'.", "check_against_measurements": {"summary": "Against measurements on chalcogenide films and glasses, this method's mean error, and its root-mean-square error in a change, were: density 3% low and 4% (32 cases, and 1 with no value); Young's modulus 14% low and 20% (32 cases); index 7% high and 11% (18 cases); dielectric constant κ 4% high and 24% (8 cases, and 2 with no value); Tauc gap 22% low and 29% (27 cases). Over amorphous materials of all sorts, they were 1% high and 2% for 50 bond lengths, and 1% high and 13% for 53 coordination numbers. Between like materials the Tauc gap did no better than predicting no change. There were too few cases to judge dielectric constant κ. No formation energy or thermal conductivity was compared.", "properties": {"density": {"bar": "met", "least_change_taken_as_resolved": "10%"}, "Young's modulus": {"bar": "missed, with an error in a change of 20%, against a bar of 13% and 44% for predicting no change", "least_change_taken_as_resolved": "22%"}, "refractive index": {"bar": "missed, with an error in a change of 11%, against a bar of 3.5% and 22% for predicting no change", "least_change_taken_as_resolved": "13%"}, "mean bond length": {"bar": "missed, with an error in a change of 2.7% among films, against a bar of 2% and 22% for predicting no change", "least_change_taken_as_resolved": "4%"}, "mean coordination number": {"bar": "missed, with an error in a change of 13% (15% among films), against a bar of 10% and 69% for predicting no change", "least_change_taken_as_resolved": "17%"}}, "failed": {"Tauc gap, between like materials": "an error in a change of 29%, against a bar of 9% and 24% for predicting no change"}}, "atoms_in_the_cell": {"Ge": 32, "Sb": 32, "Se": 36}, "density_g_per_cm3": 5.346, "youngs_modulus_gpa": 32.881, "mean_coordination": 3.0, "mean_bond_length_angstrom": 2.617, "formation_energy_ev_per_atom": -0.034, "refractive_index": 4.67, "tauc_gap_ev": 0.268, "bulk_modulus_gpa": 25.953, "shear_modulus_gpa": 12.756, "hse06_gap_between_levels_at_gamma_ev": 0.557, "failures": ["It gave no response to a field. The electrons didn't reach self-consistency."], "structure_from_the_learned_potential": {"cubic_cell_side_angstrom": 14.113, "positions_angstrom": {"Ge": [[10.56, 3.678, 3.703], [4.341, 9.867, 1.905], [10.895, 1.131, 7.76], [1.009, 13.692, 11.226], [5.375, 13.476, 9.251], [7.876, 7.257, 6.176], [3.207, 8.31, 0.423], [6.469, 3.898, 9.226], [6.431, 13.847, 13.183], [2.468, 6.458, 1.745], [9.256, 7.731, 1.127], [10.617, 4.633, 8.082], [7.982, 4.746, 10.999], [6.323, 8.02, 9.377], [0.993, 13.851, 5.601], [14.029, 8.937, 8.066], [7.537, 1.408, 3.29], [0.666, 0.922, 13.299], [11.191, 9.423, 5.763], [0.433, 11.38, 5.45], [2.538, 10.01, 5.113], [3.3, 12.389, 8.4], [9.993, 9.785, 11.763], [12.431, 5.811, 1.376], [11.477, 2.121, 1.934], [4.369, 3.555, 3.007], [12.396, 12.655, 13.14], [7.14, 12.467, 1.022], [1.449, 11.577, 0.363], [6.238, 12.191, 11.204], [7.035, 3.476, 6.79], [8.918, 5.122, 0.685]], "Sb": [[4.733, 5.899, 9.057], [2.329, 2.836, 8.684], [1.25, 0.175, 8.45], [6.149, 5.339, 4.983], [3.142, 5.867, 11.399], [0.091, 0.726, 2.432], [13.261, 4.671, 7.819], [9.703, 3.002, 6.222], [6.93, 3.872, 13.326], [8.764, 0.95, 9.353], [10.371, 3.595, 10.571], [3.617, 6.041, 6.233], [0.656, 4.218, 4.683], [5.05, 7.325, 12.91], [11.483, 12.99, 6.387], [10.295, 12.746, 10.179], [8.667, 7.332, 10.501], [0.675, 5.141, 0.256], [10.838, 13.055, 2.73], [3.899, 0.23, 13.905], [9.151, 10.888, 1.789], [2.465, 10.303, 9.958], [7.249, 13.564, 7.367], [13.774, 5.915, 10.449], [4.756, 1.975, 9.992], [5.051, 9.643, 11.045], [1.575, 3.152, 2.151], [12.91, 2.142, 9.208], [7.552, 11.005, 4.227], [1.639, 6.918, 4.185], [3.779, 3.035, 12.6], [3.122, 3.234, 5.907]], "Se": [[1.225, 2.878, 11.935], [4.581, 5.39, 1.407], [2.248, 8.514, 7.956], [5.927, 1.423, 6.205], [3.752, 12.021, 6.093], [6.639, 9.033, 7.247], [5.509, 10.941, 0.165], [10.034, 12.29, 12.844], [13.133, 8.434, 10.169], [11.112, 3.972, 0.289], [8.271, 11.079, 10.174], [10.206, 10.804, 7.408], [13.173, 1.126, 4.914], [6.224, 13.113, 3.165], [12.456, 10.688, 4.156], [9.598, 6.827, 7.92], [8.378, 4.312, 2.913], [9.4, 8.307, 4.558], [11.901, 5.661, 3.726], [12.338, 0.918, 13.079], [13.054, 11.499, 0.94], [13.907, 11.306, 7.802], [2.595, 11.222, 2.757], [5.685, 2.003, 1.659], [12.864, 7.775, 6.365], [11.644, 7.865, 0.525], [3.197, 12.807, 11.779], [9.456, 13.573, 4.891], [2.411, 0.364, 3.781], [1.434, 9.336, 13.429], [5.792, 9.077, 3.579], [7.827, 1.551, 12.469], [13.622, 11.772, 11.313], [8.249, 8.653, 13.086], [9.401, 0.876, 1.443], [11.427, 5.753, 11.545]]}}, "structure_relaxed_by_dft": {"cubic_cell_side_angstrom": 14.12, "positions_angstrom": {"Ge": [[10.411, 4.044, 3.756], [4.44, 9.823, 1.911], [11.036, 0.323, 8.537], [0.97, 13.624, 11.209], [5.38, 13.503, 9.216], [7.859, 7.34, 6.217], [3.336, 8.245, 0.433], [6.46, 3.992, 9.072], [6.569, 13.814, 13.129], [2.401, 6.533, 1.826], [9.189, 7.852, 0.87], [10.604, 4.49, 7.953], [7.937, 4.796, 10.9], [6.239, 8.039, 9.423], [0.885, 13.837, 5.52], [0.007, 8.849, 8.108], [7.502, 1.527, 3.265], [0.701, 0.681, 13.424], [11.214, 9.293, 5.842], [0.411, 11.297, 5.434], [2.589, 9.944, 5.176], [3.296, 12.466, 8.352], [10.183, 9.964, 11.66], [12.395, 5.986, 1.175], [11.435, 2.426, 2.143], [3.971, 3.241, 2.877], [12.513, 12.479, 13.32], [7.24, 12.453, 1.052], [1.754, 11.588, 0.338], [6.369, 12.194, 11.105], [7.091, 3.615, 6.629], [8.94, 5.238, 0.492]], "Sb": [[4.616, 5.923, 9.049], [2.281, 2.856, 8.668], [1.175, 0.2, 8.416], [6.229, 5.574, 4.905], [3.221, 5.818, 11.532], [13.984, 0.715, 2.298], [13.261, 4.498, 7.787], [9.658, 2.827, 6.114], [6.865, 4.065, 13.255], [8.586, 1.292, 8.901], [10.328, 3.617, 10.487], [3.628, 6.066, 6.118], [0.524, 4.222, 4.618], [5.185, 6.988, 13.09], [11.481, 12.752, 6.494], [9.882, 13.689, 10.891], [8.65, 7.38, 10.443], [0.663, 5.338, 0.148], [10.795, 13.135, 2.795], [4.041, 0.037, 13.908], [9.165, 10.863, 2.059], [2.589, 10.356, 9.897], [7.131, 13.674, 7.191], [13.819, 5.689, 10.484], [4.774, 1.983, 9.832], [5.072, 9.675, 11.183], [1.306, 3.211, 1.956], [12.957, 1.978, 9.392], [7.419, 11.157, 4.4], [1.485, 6.963, 4.23], [3.933, 2.712, 12.55], [3.045, 3.257, 5.814]], "Se": [[1.352, 2.747, 12.233], [4.51, 5.387, 1.785], [2.386, 8.641, 7.777], [5.788, 1.596, 6.122], [3.742, 12.044, 6.063], [6.635, 9.101, 7.32], [5.614, 10.904, 0.177], [10.247, 11.775, 13.396], [13.65, 8.3, 10.347], [11.159, 4.01, 0.233], [8.578, 11.519, 10.142], [10.212, 10.635, 7.497], [12.998, 1.006, 4.947], [6.196, 13.189, 3.13], [12.441, 10.52, 4.185], [9.539, 6.709, 7.89], [8.284, 4.465, 2.694], [9.414, 8.273, 4.573], [11.923, 5.937, 3.541], [12.34, 0.742, 13.225], [13.502, 11.666, 1.181], [13.896, 11.215, 7.801], [2.678, 11.17, 2.712], [5.698, 2.019, 1.527], [12.821, 7.605, 6.554], [11.576, 8.009, 0.252], [3.251, 12.802, 11.667], [9.426, 13.497, 4.999], [2.178, 0.247, 3.544], [1.575, 9.296, 13.425], [5.79, 9.088, 3.68], [7.768, 1.679, 12.418], [13.567, 11.68, 11.365], [8.237, 8.828, 12.84], [9.432, 0.985, 1.532], [11.385, 5.804, 11.391]]}}, "run_times": ["melt and quench on a learned NEP in LAMMPS, and an anneal on PET-MAD-S 1.6, 6 runs (100 atoms): 1,137 to 1,495 s each on 4 vCPUs (AMD EPYC).", "r²SCAN+rVV10 relaxation in VASP, 6 runs (100 atoms): 677 to 2,451 s each on 16 vCPUs (AMD EPYC, Intel Xeon).", "r²SCAN response to a field in VASP, with no result, 2 runs: 5,318 to 7,574 s each on 16 vCPUs (AMD EPYC).", "r²SCAN+rVV10 elastic constants in VASP, 6 runs (100 atoms): 676 to 1,448 s each on 16 vCPUs (AMD EPYC, Intel Xeon).", "HSE06 levels in VASP, 4 runs (100 atoms): 151 to 381 s each on 16 vCPUs (AMD EPYC, Intel Xeon).", "r²SCAN optical spectrum in VASP, 4 runs (100 atoms): 546 to 783 s each on 16 vCPUs (AMD EPYC, Intel Xeon).", "r²SCAN response to a field in VASP, 2 runs (100 atoms): 2,819 to 4,186 s each on 16 vCPUs (AMD EPYC).", "r²SCAN+rVV10 force constants in VASP, 2 runs (100 atoms): 653 to 711 s each on 16 vCPUs (AMD EPYC, Intel Xeon)."]}